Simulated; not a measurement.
{"formula": "NiRhCuSn", "space_group": "F-43m", "property": "Mössbauer parameters", "of": {"nucleus": "119Sn"}, "method": {"name": "r²SCAN", "program": "dft", "known_error": "In our tests its isomer shifts missed 27 measured ones by 0.12 mm/s on average, and its splittings were typically a quarter off, and too large for tin(II)."}, "notes": ["The parameters are for atoms at rest. Velocities are for the γ ray of 23.87 keV.", "The hyperfine field rests on the calculated magnetic order, leaves out its orbital and dipolar parts, and isn't given as a value. At Sb in Pd₂MnSb it was 15% too large (Phys. Rev. C 13, OSTI 7362589).", "The isomer shift is against CaSnO₃ or SnO₂, from the density at the nucleus by a straight line that is fitted to the measured shifts of 27 sites. How well it ranks similar crystals hasn't been tested.", "The values leave out spin–orbit coupling."], "caution": "The crystal's structure or ground state is in some doubt; see the notes after the results.", "values": {"sites": {"Sn": {"isomer_shift_mm_per_s": 1.3, "quadrupole_splitting_mm_per_s": 0, "contact_hyperfine_field_T": null}}}, "structure": {"cell": {"a": 6.056}, "sites": [["Ni", "4a", 0, 0, 0], ["Rh", "4b", 0.5, 0.5, 0.5], ["Cu", "4c", 0.25, 0.25, 0.25], ["Sn", "4d", 0.75, 0.75, 0.75]], "relaxed_in": "r²SCAN", "starting_structure": "a calculated one from the Alexandria database"}, "ground_state": {"method": "r²SCAN", "program": "dft", "energy_above_hull_meV_per_atom": 52, "magnetic_order": "ferromagnetic", "kind_of_order_is_decided_in_this_method": false}, "notes_on_the_results": {"notes": ["At Sn the calculation gives a contact hyperfine field of +1.0 T, counted as positive along the crystal's net spin moment.", "By Löwdin's projections, Sn's valence shell holds 1.36 s and 3.01 p electrons. These counts move charge from anions to cations, so they compare only between sites with like neighbours, and to about 0.03 electron. In a few test crystals an s electron was worth about +3.6 mm/s of shift, and a p electron −0.4.", "The remaining notes are on the crystal's structure and ground state.", "The magnetic order is undecided, since the lowest states are too close to rank with confidence. DFT often gives a metal weak moments that the real one lacks, so this one's may not be real."]}, "run_times": {"this_property": ["r²SCAN single point with electric field gradients (4 atoms, 26×26×26 k-mesh, spin-polarised): 92 s on 16 vCPUs (AMD EPYC).", "r²SCAN single point with electric field gradients (4 atoms, 19×19×19 k-mesh, spin-polarised): 2.0 min on 4 vCPUs (AMD EPYC).", "r²SCAN single point (4 atoms, 16×16×16 k-mesh, spin-polarised): 84 s on 4 vCPUs (AMD EPYC).", "Together these used 38 vCPU-minutes."]}}